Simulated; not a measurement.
{"formula": "Cr3SnS8", "space_group": "R-3m", "property": "plasma frequency and Fermi velocity", "method": {"name": "r²SCAN", "program": "The DFT code and BoltzTraP2 26.3.1", "known_error": "In our tests on 28 metals, its plasma frequencies missed the measured ones by 13% in the median and were mostly too high, most of all in the magnets Fe and FeSn, at 1.7 and 2.6 times the measured."}, "notes": ["BoltzTraP2 interpolated the bands from 288 irreducible k-points. The sums over the Fermi surface are at 300 K, without spin–orbit coupling. The plasma frequency is Drude's, unscreened. All electrons are taken to have one mean free path λ, which isn't calculated. Correlations that make electrons heavier are left out.", "These are the figures of the magnetic order that is given, and can change much with that order.", "The remaining notes are on the crystal's structure and ground state.", "Without a U, r²SCAN can turn an insulating sulfide or selenide with moments into a metal, as r²SCAN did GaV₄S₈ in our tests, though most such metals had no gap in HSE06 either.", "r²SCAN can give a metal moments that are too large, or that the real one lacks, and can choose the wrong order."], "caution": "The crystal's structure or ground state is in some doubt; see the notes after the results.", "structure": {"cell": {"a": 6.753, "c": 18.147}, "sites": [["Cr", "9d", 0.5, 0, 0.5], ["Sn", "3a", 0, 0, 0], ["S", "6c", 0, 0, 0.2407], ["S", "18h", 0.1675, 0.8325, 0.5754]], "relaxed_in": "r²SCAN", "starting_structure": "a calculated one from the Materials Project"}, "values": {"plasma_frequency_eV": 1.83, "rms_fermi_velocity_1e5_m_per_s": 2.14, "resistivity_times_mean_free_path_1e-16_ohm_m2": 35.6, "lowest_plasma_frequency_eV": 1.54, "highest_plasma_frequency_eV": 1.95, "resistivity_times_mean_free_path_along_best_axis_1e-16_ohm_m2": 31.8, "resistivity_times_mean_free_path_along_worst_axis_1e-16_ohm_m2": 46.8, "spin_polarisation_of_current_percent": 28}, "ground_state": {"method": "r²SCAN", "program": "dft", "energy_above_hull_meV_per_atom": 138, "magnetic_order": "ferromagnetic", "kind_of_order_is_decided_in_this_method": false}, "notes_on_the_results": {"notes": ["The plasma frequency is 1.95 eV in the ab plane and 1.54 along c, with a root mean square of 1.83.", "The resistivity times λ is 31.8 × 10⁻¹⁶ Ω m² in the ab plane and 46.8 along c, with a harmonic mean of 35.6.", "The mean plasma frequency is 1.46 eV for the majority spin and 1.10 eV for the minority spin, which add in squares. In these sums the two spins have 0.47 and 0.08 states per eV and atom, with root-mean-square velocities of 1.85 and 3.36 × 10⁵ m/s. With one relaxation time, the current's spin polarisation is 28%, in favour of the majority spin.", "The remaining notes are on the crystal's structure and ground state.", "The magnetic order is undecided, since the lowest states are too close to rank with confidence."]}, "run_times": {"this_property": ["r²SCAN single point with band energies, 5 runs (12 atoms, 8×8×8 k-mesh, spin-polarised): from 18 s (bands at 111 k-points) to 33 s (bands at 320 k-points) on 16 vCPUs (AMD EPYC), summing to 2.1 min.", "BoltzTraP2, band interpolation and Boltzmann transport, 3 runs (12 atoms, 11 bands): from 3 s (44 irreducible k-points) to 5 s (288 irreducible k-points) on 4 vCPUs (AMD EPYC), summing to 11 s.", "Together these used 35 vCPU-minutes."]}}